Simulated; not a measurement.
{"formula": "Rb2Ba2UO6", "space_group": "C2/m", "property": "refractive index and optical absorption", "method": {"name": "r²SCAN by independent particles, moved to HSE06's gap, without excitons, local fields, phonons or spin–orbit coupling", "program": "dft", "known_error": "In our tests on 54 crystals with direct gaps over 1.2 eV, it missed the refractive index measured below the gap by 3% on average, while Abbe numbers were about a quarter too high, and absorption near the edge was often only half the measured."}, "notes": ["The onsets share the error of HSE06's gap. In our three tests on gaps that end in an empty f level, HSE06 without spin–orbit coupling lay 0 to 1.1 eV above the measured optical gap.", "Coordinates of k are in the reciprocal axes of the conventional cell.", "The remaining notes are on the crystal's structure and ground state.", "Where empty 5f levels set the gap, that in r²SCAN can be far narrower than a hybrid functional's, and we haven't tested it against measurement.", "With spin–orbit coupling a gap in r²SCAN is usually too narrow, so it needn't be nearer the real one than the gap without."], "caution": "Some of these results are doubtful; see the notes after them.", "values": {"refractive_index_at_long_wavelengths": 1.76, "electronic_permittivity": 3.11, "refractive_index_at_589_nm": 1.8, "refractive_index_at_589_nm_by_polarisation": {"perpendicular to the ab plane": 1.74, "along a": 1.81, "along b": 1.84}, "birefringence_at_long_wavelengths": 0.089, "birefringence_at_589_nm": 0.097, "abbe_number": 34, "onset_of_direct_absorption_at_1_per_μm_eV": 4.74, "onset_above_band_gap_eV": 0.61, "onset_of_direct_absorption_at_10_per_μm_eV": 5.13, "direct_absorption_at_589_nm_per_μm": 0, "efficiency_of_an_ideal_solar_cell_0.5_μm_thick_by_direct_absorption_percent": 0.0}, "structure": {"cell": {"a": 6.713, "b": 11.151, "c": 6.854, "beta": 107.07}, "sites": [["Rb", "4g", 0, 0.1655, 0], ["Ba", "4h", 0, 0.3383, 0.5], ["U", "2c", 0, 0, 0.5], ["O", "4i", 0.2005, 0, 0.3177], ["O", "8j", 0.1838, 0.14, 0.6693]], "relaxed_in": "r²SCAN", "starting_structure": "a calculated one from the Alexandria database"}, "ground_state": {"method": "r²SCAN", "program": "dft", "energy_above_hull_meV_per_atom": 28, "magnetic_order": "none"}, "notes_on_the_results": {"notes": ["Every transition is moved up by 1.60 eV, which makes the least direct gap 4.13 eV, as in HSE06. That is also its band gap.", "The transition across r²SCAN's least direct gap, at the zone-boundary point k = (0, 1, 0), is forbidden or nearly so: its Kane energy 2|p|²/m is under 0.01 eV. No transition at that point up to 3.0 eV higher has a mean Kane energy of 1 eV.", "Direct absorption that is under 1 per μm, but can still matter in a thick piece, begins at the least direct gap of 4.13 eV.", "Some polarisation reaches 1 per μm at 4.69 eV, and at 5.04 eV all of them do, a spread of 0.35 eV. The first polarisation lies at 36° from a and the last along c, 72° apart. In between, the strongest absorption falls back to 0.40 per μm, at 4.91 eV.", "Up to 11 eV, the mean ε₂, smoothed by 0.1 eV, has peaks of 2.8 at 5.6 eV, 4.1 at 7.5 eV and 3.2 at 8.6 eV.", "With an empty 5f shell, the real absorption can begin far under HSE06's gap. UO₃'s begins about 1 eV under it (Wei et al., Chem. Sci. 16, 6744, 2025), and uranyl salts absorb from 2.5 eV (Skrodzki et al., Sci. Rep. 8, 11629, 2018), though our HSE06 gives UO₂F₂ a gap of 5.0 eV. If p, d or f levels of uranium form a band edge, spin–orbit coupling mixes them, which can brighten a weak or forbidden transition, though not one that parity forbids, and can shrink the spread between polarisations. r²SCAN misplaces the f levels of uranium, so the transitions from or to them are unreliable.", "Spin–orbit coupling, which is left out, narrows the least direct gap by 0.31 eV, and may move the onsets by as much."]}, "run_times": {"this_property": ["HSE06 single point with band energies (11 atoms, 36 k-points, bands at 4 k-points): 74 s on 16 vCPUs (Intel Xeon).", "r²SCAN single point with independent-particle optics (11 atoms, 84 k-points, 113 bands, k·p interpolation between the k-points): 1.8 min on 4 vCPUs (Intel Xeon).", "r²SCAN single point with independent-particle optics (11 atoms, 84 k-points, 1 k-point for the optics, 44 empty bands): 45 s on 4 vCPUs (Intel Xeon).", "Together these used 30 vCPU-minutes."]}}